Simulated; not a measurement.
{"material": "amorphous In₅₉Zn₄₁ oxide", "family": "amorphous oxide semiconductors", "design": {"base": "Zn", "second": "In", "second_percent": 59, "third": null, "third_percent": 0, "fourth": null, "fourth_percent": 0}, "nominal_atomic_percent": {"In": 25.71, "O": 56.43, "Zn": 17.86}, "method": "The learned potential PET-MAD-S 1.6 cooled 6 melts of about 101 atoms (starting temperature 2900 to 3500 K) at 64 to 200 K/ps, with its pressure corrected to DFT's, to 45% of their starting temperature, and then to 300 K in a few ps. r²SCAN+rVV10 then relaxed each glass's atoms and volume at 0 K. Springs kept the hot anions from pairing. So fast a quench leaves more disorder than a real glass has, and the composition may really crystallise or unmix. VASP then calculated the cells in r²SCAN+rVV10 at one k-point, without spin. A cell counts as relaxed if no force is over 0.15 eV/Å. A learned potential proposes how the ions follow a strain or a field, and directions in which it slides are pinned. That can leave one cell's modulus a fifth too high. The moduli are Voigt's averages, an upper bound. Neighbours are counted within 1.32 times the cation's usual distance to its three nearest anions, and their means are over the cations. The mean bond length averages each kind of bond's median. The formation energy is from the elements' crystals and molecules, whose runs had their own cutoff and k-meshes, with no correction. The electrons' responses are plain r²SCAN's. ε∞ is from our DFT code, by perturbation theory on a 3×3×3 mesh, with the cells as VASP had relaxed them. The ions' part of κ is VASP's, with Born charges from a finite field at one k-point. The spectrum is VASP's, of independent electrons on a 3×3×3 mesh, with the empty bands raised by HSE06's shift. Tauc's line is fitted where α is 30,000 to 200,000 per cm, and no gap is given where it ends well below the cells' lowest transitions. The index is at 633 nm, from our DFT code's ε∞, with that spectrum's dispersion.", "check_against_measurements": {"summary": "Against measurements on dense films and bulk glasses of oxides and oxynitrides, this method's mean error, and its root-mean-square error in a change, were: density 1% low and 5% (45 cases); Young's modulus 18% low and 21% (29 cases); index 1% high and 3% (34 cases); dielectric constant κ 3% low and 37% (76 cases); Tauc gap 13% low and 23% (31 cases, and 1 with no value). Over amorphous materials of all sorts, they were 1% high and 2% for 50 bond lengths, and 1% high and 13% for 53 coordination numbers. No formation energy or thermal conductivity was compared. Those cases had ε∞ from VASP's finite field at one k-point, so the index and κ with our DFT code's ε∞ haven't been compared with measurements.", "properties": {"density": {"bar": "met", "least_change_taken_as_resolved": "12%"}, "Young's modulus": {"bar": "missed, with an error in a change of 21% (23% among films), against a bar of 11% and 64% for predicting no change", "least_change_taken_as_resolved": "26%"}, "refractive index": {"bar": "missed, with an error in a change of 4.1% among films, against a bar of 3.5% and 19% for predicting no change", "least_change_taken_as_resolved": "7%"}, "dielectric constant κ": {"bar": "missed, with an error in a change of 37% (45% among films), against a bar of 15% and 90% for predicting no change", "least_change_taken_as_resolved": "57%"}, "mean bond length": {"bar": "missed, with an error in a change of 2.7% among films, against a bar of 2% and 22% for predicting no change", "least_change_taken_as_resolved": "4%"}, "mean coordination number": {"bar": "missed, with an error in a change of 13% (15% among films), against a bar of 10% and 69% for predicting no change", "least_change_taken_as_resolved": "17%"}}}, "density_g_per_cm3": {"mean": 6.395, "standard_error": 0.019, "cells": 6}, "youngs_modulus_gpa": {"mean": 98.844, "standard_error": 3.219, "cells": 6}, "refractive_index": {"mean": 2.238, "standard_error": 0.004, "cells": 4}, "static_dielectric_constant": {"mean": 14.991, "standard_error": 0.566, "cells": 4}, "mean_coordination": {"mean": 5.0, "standard_error": 0.026, "cells": 6}, "mean_bond_length_angstrom": {"mean": 2.099, "standard_error": 0.001, "cells": 6}, "formation_energy_ev_per_atom": {"mean": -1.675, "standard_error": 0.003, "cells": 6}, "reuss_lower_bound_on_youngs_modulus_gpa": 91.854, "neighbours": {"In": {"O": {"number": 5.519, "median_distance_angstrom": 2.157}}, "O": {"In": {"number": 2.518, "median_distance_angstrom": 2.157}, "Zn": {"number": 1.342, "median_distance_angstrom": 1.99}}, "Zn": {"O": {"number": 4.25, "median_distance_angstrom": 1.99}}}, "notes_on_the_results": {"remarks": ["1 of the 6 melts showed Bragg peaks at first, and ended amorphous only when cooled again, faster.", "HSE06's highest filled and lowest empty levels at Γ, which may be a defect's, lie 1.97, 2.01, 1.99, 2.03 eV apart in the cells. It puts the six levels on each side of the gap 1.15 eV further apart, on average, than r²SCAN does.", "No Tauc gap is given, since the fitted line ends below the cells' lowest transitions.", "The cells' own indices are 2.235, 2.239, 2.231, 2.248, and those cells' mean density is 6.391 g/cm³.", "These cells' mean spectrum absorbs at the index's wavelength (α is about 1,000 cm⁻¹), so that figure is the real part."]}, "run_times": ["melt and quench on the learned potential PET-MAD-S 1.6, 6 runs (101 atoms): 1,981 to 3,466 s each on 16 vCPUs (AMD EPYC, Intel Xeon).", "r²SCAN response to a field in our DFT code, 4 runs (101 atoms): 31 to 36 s each on one H100."]}